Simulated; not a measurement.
{"formula": "SrSnTeO6", "space_group": "P312", "property": "point defect", "of": {"defect": "Sr on Sn's site"}, "method": {"name": "r²SCAN supercell at one k-point, searched from several starting structures in PBEsol, corrected for its size, and set against HSE06's band edges", "program": "VASP 6.6.1, with our DFT code for the band edges and the permittivity, and pydefect 0.10.1 for the correction", "known_error": "This sort of defect wasn't checked systematically, but donors' levels deeper than 0.1 eV were 0.4 eV from measured ones on average, and anion vacancies' 0.6 eV; formation energies were 0.5 eV off for Schottky and Frenkel pairs, nearly all in halides, and a like calculation of neutral oxygen vacancies was 0.8 eV off."}, "notes": ["Charges from +2 to −2 were calculated, in a supercell of 72 atoms whose images lie 10.6 Å apart. There, at one mean-value k-point, away from Γ, VASP relaxed 24 defect structures with PBEsol, and then, with r²SCAN, the best at each charge that the defect held. A relaxation stops, often at its first step in the second functional, once it is predicted to gain under 4 meV more in the first or 8 meV in the second, and that gain is counted. One that runs out of steps may have up to 50 meV left. The size correction (after Kumagai and Oba) uses a static permittivity of 7.1 to 9.5 by axis.", "Each charge's spin was chosen at a k-point that splits degenerate levels, and in PBEsol unless another came close there, so a higher one may be the true one. Only the nearest neighbours are listed, so longer bonds may be left out.", "The remaining notes are on the crystal's structure and ground state.", "The gap in r²SCAN is typically 20 to 30% too narrow, by our tests."], "caution": "Some of these results are doubtful; see the notes after them.", "structure": {"cell": {"a": 5.319, "c": 5.368}, "sites": [["Sr", "1a", 0, 0, 0], ["Sn", "1d", "1/3", "2/3", 0.5], ["Te", "1f", "2/3", "1/3", 0.5], ["O", "6l", 0.3847, 0.0186, 0.705]], "relaxed_in": "r²SCAN", "starting_structure": "a calculated one, made by putting other elements into a structure from the Materials Project or the Crystallography Open Database and relaxing it with the learned potential PET-OMat"}, "values": {"stable_charges": null, "transition_levels": null, "formation_energy_with_fermi_level_at_valence_band_top_eV": null, "formation_energy_with_fermi_level_in_mid_gap_eV": null}, "ground_state": {"method": "r²SCAN", "program": "our DFT code", "energy_above_hull_meV_per_atom": 0, "magnetic_order": "none"}, "notes_on_the_results": {"notes": ["The band edges are HSE06's, by our DFT code, 4.6 eV apart. Aligned by the mean electrostatic potential, HSE06's valence-band top lies 0.84 eV below r²SCAN's, and its conduction-band bottom 0.29 eV above r²SCAN's, whose gap is 3.46 eV with the supercell's settings. These values leave out spin–orbit coupling, which hardly changes the ground state's gap. Unless it is said below, a deep level stays put while those edges move, so its depth changes by that edge's shift.", "The defect's levels aren't settled, since at a charge of +2 a run didn't finish or didn't settle.", "The study goes on without counting those runs of the defect, so none of the numbers below is settled. That leaves no calculated state at a charge of +2, though one there may be stable. It may lie far lower, so any formation energy below may be far too high, and any charge beyond those that were calculated is a guess. As the Fermi level rises through the gap, the defect's charge goes from +1 to −1, then −2. (+1/−1) isn't settled: at a charge of 0, a further hole may well be held like the one before it, but this method can't show by how much. The charge of +1 may not be stable at all, since the state at a charge of 0 may lie lower. (−1/−2) lies 2.73 eV above the valence-band top and 1.86 eV below the conduction-band bottom: its hole traps itself on a pair of O that were 2.63 Å apart. That comes from the closed shell's own orbital, counted from the band edge, which avoids the self-interaction that spreads such a carrier. This level moves with that edge, so HSE06's shift is no part of its depth.", "At a charge of −2, it has 6 O at 2.36 to 2.47 Å, where Sn had 6 O at 2.07 Å, and lies 0.6 Å off the site. At a charge of +1, with three unpaired electrons and 84% of the atoms' spin on six O, it has 6 O at 2.35 to 2.63 Å, where Sn had 6 O at 2.07 Å, and lies 1.0 Å off the site, and 6 O atoms have moved 0.6 to 0.7 Å off their sites. At a charge of −1 the defect has the trapped hole. It is shared by two O, which close from 2.63 to 2.28 Å and hold 53% and 38% of its orbital.", "Formation energy, not settled: 4.28 eV with the Fermi level in mid-gap (4.30 eV at the valence-band top and 0.12 eV at the conduction-band bottom), under the conditions of growth that favour the defect most, with chemical potentials, counted from the elements at 0 K, of −5.80 eV for Sr and −3.66 eV for Sn, in equilibrium with O₂ gas at 1000 K and 1 bar, solid SrTeO₄ from the Materials Project and solid Sr₃TeO₆ from the Materials Project. Under the conditions that favour it least, it costs 1.03 eV more.", "At a charge of −1 the defect can capture an electron from the conduction-band bottom, which frees 1.86 eV. Its luminescence isn't settled, since its levels aren't, so these numbers are only for information. The atoms then move, by 4.5 amu^½ Å in mass-weighted distance, and give 1.55 eV to phonons, so the emission peaks at 0.31 eV. Of that relaxation, 0.44 eV is the correction for the cell's size, mostly for the ions' polarisation beyond it. The motion and its forces are only those within the cell. By the forces that set off that motion, the phonons' mean energy is 57 meV, and so the Huang–Rhys factor is 27. That makes the band 0.70 eV wide at half its height in the cold, and 0.78 eV at 300 K. The two states' parabolas cross 0.02 eV up, which is the classical barrier to capture without light. Any error in HSE06's gap passes into these energies.", "At a charge of +2 at least one starting structure didn't settle, or rearranged the whole cell, and is left out.", "These further numbers aren't settled. A state at a charge of 0 isn't counted, since this method can't put a further, loosely held hole on the same footing as the trapped first one. If it is counted, then by r²SCAN's own states, at +2, +1, 0, −1 and −2, without the trapped one, (+1/0) lies 1.13 eV above the valence-band top, and (0/−1) lies 1.63 eV above the valence-band top."]}, "run_times": {"this_property": ["Our DFT code, r²SCAN single point (9 atoms, 81 k-points): 8 s on 4 vCPUs (AMD EPYC).", "Our DFT code, HSE06 single point with band energies (9 atoms, 4×4×4 k-mesh, bands at 1 k-point): 14 s on 16 vCPUs (Intel Xeon).", "Our DFT code, r²SCAN single point with band energies (9 atoms, 6×6×6 k-mesh, bands at 4 k-points): 16 s on 4 vCPUs (Intel Xeon Platinum 8259CL).", "Our DFT code, r²SCAN DFPT Γ-point phonons, permittivity and Born charges with their ground state (9 atoms, 81 k-points, further k-points of its own for the field's response): 53 s on 4 vCPUs (Intel Xeon 6975P-C).", "pydefect, finite-size charge corrections, 30 runs: 2 to 5 s each on 4 vCPUs, summing to 77 s.", "Its runs, timed or not, include those on the perfect crystal, and any on an element, but not those behind its hull of competing phases."]}}